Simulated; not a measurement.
{"formula": "La2Ru3Si", "space_group": "R-3m", "property": "relaxed structure and formation energy", "method": {"name": "r²SCAN", "program": "dft", "known_error": "On alloys and other crystals with few anions or none in our tests, it missed measured formation enthalpies by 0.05 eV per atom and volumes by 1.5% on average. Its competing phases and elements may have used any of our builds. Put on one zero, their energies agreed within 0.13 meV per atom in nine of ten, but about one magnetic run in fifty ended in another state."}, "notes": ["A learned potential took the relaxation's first steps, and DFT finished it. No distortion of lower symmetry was looked for, except any that an order of spins or orbitals brings, so the crystal may be unstable against one.", "The hull is built from a list of measured and predicted phases of these elements, in the same method. Most of those were relaxed by a learned potential and then loosely by DFT, which in a few left the potential's cell as it was.", "In our tests the cohesive energies of 22 transition metals missed by 0.4 eV per atom on average, and a compound carries its elements' errors in proportion.", "The states at the Fermi level are averaged over about 0.1 eV.", "The formation energy is relative to double hcp La, hcp Ru and diamond Si.", "Our list of phases has no other structure of this formula, so none was compared."], "structure": {"cell": {"a": 5.706, "c": 11.772}, "sites": [["La", "6c", 0, 0, 0.3666], ["Ru", "9d", 0.5, 0, 0.5], ["Si", "3a", 0, 0, 0]], "relaxed_in": "r²SCAN", "before_relaxation": {"source": "a calculated one from the Alexandria database", "space_group": "R-3m", "cell": {"a": 5.714, "c": 11.886}, "sites": [["La", "6c", 0, 0, 0.368], ["Ru", "9d", 0.5, 0, 0.5], ["Si", "3a", 0, 0, 0]]}}, "values": {"formation_energy_eV_per_atom": -0.439, "energy_above_hull_meV_per_atom": 76, "cohesive_energy_eV_per_atom": 5.68, "band_gap_eV": 0.0, "states_at_fermi_level_per_eV_per_atom": 0.67, "unenhanced_sommerfeld_coefficient_mJ_per_K2_per_mol_of_atoms": 1.57, "density_g_per_cm3": 9.14, "volume_Å3_per_atom": 18.44, "magnetic_order": "none", "dimensions_of_bonding": 3, "is_polar": false, "nearest_neighbours_Å": {"Ru–Si": 2.56, "La–Ru": 2.87}, "neighbours": {"La": "9 Ru (3 at 2.87 and 6 at 3.26 Å), 4 La (1 at 3.14 and 3 at 3.39 Å) and 3 Si at 3.32 Å", "Ru": "2 Si at 2.56 Å (180° apart), 4 Ru at 2.85 Å and 6 La (2 at 2.87 and 4 at 3.26 Å)", "Si": "6 Ru at 2.56 Å and 6 La at 3.32 Å [icosahedron]"}, "lowest_mixture_of_other_formulas": [{"formula": "LaRu", "space_group": "P6_3/mmc", "share_of_atoms": 0.5, "formation_energy_eV_per_atom": -0.244, "structure_is_from": "OQMD"}, {"formula": "LaRu2Si2", "space_group": "I4/mmm", "share_of_atoms": 0.417, "formation_energy_eV_per_atom": -0.944, "structure_is_from": "the Materials Project"}, {"formula": "Ru", "share_of_atoms": 0.083}], "energy_above_that_mixture_meV_per_atom": 76}, "notes_on_the_results": {"notes": ["No lower state came from starting with parallel or opposed spins. The first, coarse run had moments, which died in the relaxation."]}, "run_times": {"relaxation_and_ground_state": ["The learned potential PET-MAD, first guess at the structure, which DFT may not use (6 atoms): 11 s on 4 vCPUs (Intel Xeon).", "r²SCAN single point, 10 runs: from 7 s (6 atoms, 7×7×7 k-mesh, light settings) to 23 s (6 atoms, 7×7×7 k-mesh, spin-polarised, light settings) on 4 vCPUs (AMD EPYC), summing to 2.0 min.", "r²SCAN single point, 3 runs (12 atoms, spin-polarised, light settings): from 10 s (162 k-points) to 17 s (200 k-points) on 16 vCPUs (AMD EPYC), summing to 39 s.", "r²SCAN relaxation, 2 runs (6 atoms, 400 k-points, spin-polarised, 5 steps): 13 to 15 s each on 16 vCPUs (AMD EPYC).", "r²SCAN single point with band energies (6 atoms, 500 k-points, bands at 247 k-points): 19 s on 4 vCPUs (AMD EPYC).", "Together these used 28 vCPU-minutes."]}}